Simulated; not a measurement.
{"formula": "NaLiZn2F6", "space_group": "C2/c", "property": "effective masses", "method": {"name": "r²SCAN without spin–orbit coupling or phonons, as the bare bands' conductivity masses, averaged over each edge's carriers at 300 K", "program": "The DFT code and BoltzTraP2 26.3.1", "known_error": "We have no test on bands as narrow as its holes', whose masses depend strongly on the functional, and whose real carriers often hop as small polarons, while in our tests the electrons' masses of 12 semiconductors were 8% off HSE06's."}, "notes": ["A carrier's mass is the harmonic mean over directions.", "The distance to the next band is the least at one k-point, among the states within 0.1 eV of the edge.", "Coordinates of k are in the reciprocal axes of the conventional cell.", "The remaining notes are on the crystal's structure and ground state.", "The gap of a halide in r²SCAN is typically 25 to 35% too narrow, by our tests."], "structure": {"cell": {"a": 9.405, "b": 10.798, "c": 5.834, "beta": 113.08}, "sites": [["Na", "4e", 0, 0.0979, 0.25], ["Li", "4e", 0, 0.8214, 0.25], ["Zn", "8f", 0.1485, 0.4081, 0.1709], ["F", "8f", 0.1007, 0.2443, 0.0635], ["F", "8f", 0.1104, 0.4383, 0.4762], ["F", "8f", 0.1316, 0.0715, 0.6778]], "relaxed_in": "r²SCAN", "starting_structure": "a calculated one from the Alexandria database"}, "values": {"electron_mass_mₑ": 0.67, "electron_masses_by_direction_mₑ": {"at 2° from c": 0.64, "across that direction": 0.69}, "electron_density_of_states_mass_mₑ": 0.66, "effective_density_of_conduction_states_at_300_K_per_cm3": 1.4e+19, "conduction_bottom_at": "Γ", "distance_to_the_next_conduction_band_eV": 2.79, "hole_mass_mₑ": 4.1, "hole_masses_by_direction_mₑ": {"at 2° from the normal to the bc plane": 2.0, "along b": 7.5, "at 2° from c": 10}, "hole_density_of_states_mass_mₑ": 6.8, "effective_density_of_valence_states_at_300_K_per_cm3": 4.5e+20, "valence_top_at": "near k = (0.67, 0, −0.4)", "distance_to_the_next_valence_band_eV": 0.0}, "ground_state": {"method": "r²SCAN", "program": "dft", "energy_above_hull_meV_per_atom": 84, "magnetic_order": "none"}, "run_times": {"this_property": ["r²SCAN single point with band energies, 6 runs (20 atoms, 36 k-points): from 5 s (bands at 64 k-points) to 24 s (bands at 320 k-points) on 16 vCPUs, summing to 1.8 min.", "r²SCAN single point with band energies (20 atoms, 36 k-points, bands at 1 k-point): 15 s on 4 vCPUs (Intel Xeon).", "BoltzTraP2, band interpolation and Boltzmann transport (20 atoms, 6 bands, 720 irreducible k-points): 23 s on 4 vCPUs (AMD EPYC).", "Together these used 31 vCPU-minutes."]}}